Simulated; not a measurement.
{"property": "migration barrier of a dopant or an impurity", "host": "ZrSiO4", "host_structure": "zircon-type", "guest": "Sb", "defect": "interstitial Sb", "charge": -1, "unpaired_electrons": 0, "choice_of_charge": "A rough first look in r²SCAN tried the charges +5, +3, +1 and −1. This one was taken as the lowest of those over part of the gap. It needn't be the stable one at a given Fermi level.", "definition": "The highest point of the lowest path that was found on which the guest can travel without end in at least one direction, counted from the defect's lowest form (a form is a relaxed local minimum), at a fixed charge and spin. As for diffusion in equilibrium, the path needn't pass through that form, though a guest that starts there has to get out of it first. The guest may take a host atom's site while that atom stays beside it (within 3.3 Å for the lowest form, unless the path has a lower one, and about 4.7 Å on the way, or 0.3 Å more in the larger cell). It leaves out the energy to form the defect, and any trapping at others.", "method": "Plane-wave PAW DFT in our DFT code, on the host's r²SCAN lattice, with the supercell fixed and all atoms free. Forms were relaxed from many starts and joined by climbing-image elastic bands, in r²SCAN at 420 eV, in 96 sites with one mean-value k-point. The search then went on from its low forms and hops in 324 sites with the Γ point. In all it took 158 relaxations and 129 bands in r²SCAN. r²SCAN's barrier is from single points on the deciding structures, at 520 eV with one mean-value k-point. HSE06's adds to each of those the change from r²SCAN to HSE06 in the 96-site cell, where both relaxed the forms and the bands. HSE06 had no search of its own. The barrier has no spin polarisation. Single points at 420 eV, with the searches' k-points, then tested the lowest form and the highest saddle against r²SCAN's triplet and, if that lay under 2.5 eV above, against a start with opposite spins. Warnings about magnetism can come from those. A charged cell has a uniform background, and no correction, which would nearly cancel in a barrier. There is no zero-point, thermal, spin–orbit or added dispersion term.", "known_errors": "Against measured barriers of interstitials, r²SCAN missed 13 in covalent semiconductors, mostly silicon, by 0.11 eV on average (at worst 0.75 too low); 5 of H, Li and He in TiO₂, SnO₂ and In₂O₃ by 0.42 eV on average (at worst 1.15 too low); and 10 loosely measured ones, most in nitrides, by 0.43 eV on average (at worst 1.15 too low). HSE06 did about as well. None was of a halogen or in HfO₂, ZrO₂ or Al₂O₃, and a measured barrier can include trapping or be along a harder direction. The search can miss a lower form or path. A second one, with other random starts and twice the effort, moved 3 of 97 barriers by over 0.1 eV. VASP, on the same structures, came within 0.02 eV of 18 r²SCAN barriers of closed-shell defects in hosts with a gap, on average, and 0.11 at worst.", "migration_barrier_eV": {"r2SCAN": 0.39, "HSE06": 0.38}, "r2SCAN_barrier_is_for_travel": "along [0 0 1]", "directions": {"about": "These are r²SCAN's as relaxed, and those by extent count from form A. Directions and planes are in the conventional cell, and stand for their equivalents, which together may span more dimensions than one path does. All but the lowest had a lighter search, and so are upper bounds.", "r2SCAN_barriers_by_extent_of_travel_eV": {"along [0 0 1]": 0.39, "in all three dimensions": 1.16}}, "path": {"about": "Structures and energies here are r²SCAN's as relaxed, before the final single points, and energies count from form A. A letter stands for all of a form's copies by symmetry, and a hop may be taken either way. Up to five of the lowest forms are listed, with those on the path. Other atoms than those named may lie well off their sites.", "forms": {"A": {"r2SCAN_energy_eV": 0.0, "is": "Sb between the sites. Nearest to the guest are 2 O at 2.22 Å, 2 Si at 2.60 to 2.61 Å, 4 O at 2.68 to 2.74 Å and 2 Zr at 2.77 Å."}, "B": {"r2SCAN_energy_eV": 0.18, "is": "Sb 0.3 Å from a site of O, with a displaced O atom 2.0 Å from it. Nearest to the guest are 1 O at 1.99 Å and 1 Si at 2.28 Å."}, "C": {"r2SCAN_energy_eV": 0.36, "is": "Sb 0.5 Å from a site of O, with a displaced O atom 2.0 Å from it. Nearest to the guest are 1 O at 1.96 Å and 1 Si at 2.28 Å."}, "D": {"r2SCAN_energy_eV": 0.4, "is": "Sb 0.7 Å from a site of O, with a displaced O atom 3.0 Å from it. Nearest to the guest are 1 O at 2.02 Å and 1 Si at 2.39 Å."}, "E": {"r2SCAN_energy_eV": 0.44, "is": "Sb 0.7 Å from a site of O, with a displaced O atom 2.9 Å from it. Nearest to the guest are 1 O at 2.04 Å and 1 Si at 2.48 Å."}}, "hops": [{"hop": 1, "between": ["A", "A"], "largest_moves": "Sb by 1.6 Å", "r2SCAN_energies_along_it_eV": [0.0, 0.25, 0.39, 0.34, 0.11, 0.0], "is_the_highest": true}], "a_sequence_of_hops_that_repeats": [1], "at_the_highest_saddle": "Nearest to the guest are 2 O at 2.24 Å, 1 Si at 2.58 Å, 1 Zr at 2.60 Å and 2 O at 2.67 Å."}, "r2SCAN_as_relaxed_by_sites_in_the_supercell_eV": {"96": 0.45, "324": 0.39, "96, for the larger cell's form and saddle": 0.45}, "structures": {"about": "The cells are the host's r²SCAN ones. The atoms are those within 4.5 Å of the guest, in Å from it, as r²SCAN relaxed them. The saddle needn't lie beside the lowest form.", "space_group": "I4_1/amd (141)", "conventional_cell_ang": [[6.624, 0.0, 0.0], [0.0, 6.624, 0.0], [0.0, 0.0, 5.988]], "supercell_ang": [[-9.935, 9.935, 8.982], [9.935, -9.935, 8.982], [9.935, 9.935, -8.982]], "lowest_form": ["Sb 0.00 0.00 0.00", "O -0.07 2.21 0.20", "O -0.06 -2.21 -0.21", "Si -1.52 -1.91 -0.90", "Si -1.52 1.92 0.89", "O -1.67 0.69 1.98", "O -1.66 -0.68 -2.00", "O 2.38 0.51 1.24", "O 2.38 -0.51 -1.26", "Zr 2.08 -1.68 0.71", "Zr 2.08 1.68 -0.73", "Zr -1.33 -1.56 2.20", "Zr -1.34 1.56 -2.22", "O -2.57 -1.79 0.33", "O -2.57 1.79 -0.34", "O 0.77 -1.68 2.61", "O 0.77 1.68 -2.62", "Si 2.08 1.72 2.26", "Si 2.08 -1.72 -2.28", "O 0.77 1.69 3.24", "O 0.77 -1.69 -3.26", "O 2.19 2.95 1.22", "O 2.19 -2.95 -1.23", "O -1.66 3.07 1.99", "O -1.66 -3.06 -2.01", "O -1.31 -3.73 1.81", "O -1.31 3.72 -1.82", "O -1.31 -0.41 4.15", "O -1.31 0.41 -4.16", "Zr -1.38 1.74 3.80", "Zr -1.38 -1.74 -3.81", "O 1.99 -3.78 1.14", "O 1.99 3.77 -1.16", "O 4.16 -1.67 0.36", "O 4.16 1.67 -0.38"], "highest_saddle": ["Sb 0.00 0.00 0.00", "O -0.59 2.08 0.58", "O 2.08 -0.59 -0.58", "Si -1.82 -1.82 0.00", "Zr 1.84 1.84 0.00", "O -2.29 -0.70 -1.19", "O -0.70 -2.29 1.19", "Zr -1.71 1.65 -1.52", "Zr 1.65 -1.71 1.52", "O 0.43 1.96 -1.99", "O 1.96 0.43 1.99", "Si -1.83 1.72 1.56", "Si 1.72 -1.83 -1.56", "O 0.41 -1.69 -2.51", "O -1.69 0.41 2.51", "O -2.98 1.60 0.43", "O 1.60 -2.98 -0.43", "O -3.01 -1.74 1.11", "O -1.74 -3.01 -1.11", "O -1.64 0.40 -3.39", "O 0.40 -1.64 3.39", "Si 1.70 1.64 3.00", "Si 1.64 1.70 -3.00", "Zr -1.78 -1.73 -2.97", "Zr -1.73 -1.78 2.97", "O 1.72 2.89 1.95", "O 2.90 1.72 -1.95", "O 1.61 3.86 -0.39", "O 3.86 1.61 0.39", "O -1.76 3.75 -1.12", "O 3.75 -1.76 1.12", "O 0.42 1.63 4.02", "O 1.63 0.42 -4.02", "O -1.90 2.86 2.69", "O 2.86 -1.90 -2.69"]}, "warnings_in_any_run_including_those_set_aside": {"cutoff_below_recommended": "The cutoff of 420 eV is below the recommended 500 eV.", "changed_orbitals": "An atom's p, d or f electrons moved to other orbitals or atoms between two SCF runs.", "neb_end_point": "The last end point is at least 0.156 eV higher than another geometry on the same side of the energy maximum, so the barrier from this end point is underestimated.", "neb_electronic_states": "The barrier may be based on energies from two different electronic states.", "barrier_in_doubt": "The path is highest at an end point, so it has no barrier, to the accuracy of force_tolerance.", "lost_moment": "An atom or the cell lost its initial magnetic moment."}, "run_times": ["a first look at one charge, with several r²SCAN relaxations side by side, in our DFT code (97 atoms): 297 s on 16 vCPUs (AMD EPYC).", "a stretch of the search, which is many r²SCAN relaxations and elastic bands, in our DFT code, 5 runs (97 to 325 atoms): 869 to 6,359 s each on 16 vCPUs (AMD EPYC).", "r²SCAN single point, in our DFT code, 2 runs (97 atoms): 21 to 24 s each on 16 vCPUs (AMD EPYC).", "r²SCAN single point, at the higher cutoff and on the finer mesh, in our DFT code, 3 runs (325 atoms): 84 to 119 s each on 16 vCPUs (AMD EPYC).", "relaxations in r²SCAN and then in HSE06, in our DFT code, 2 runs (97 atoms): 86 to 89 s each on 16 vCPUs (AMD EPYC).", "elastic bands in r²SCAN and then in HSE06, with their ends' relaxations, in our DFT code (97 atoms): 452 s on 16 vCPUs (AMD EPYC).", "HSE06 single point, in our DFT code (97 atoms): 54 s on 16 vCPUs (AMD EPYC).", "r²SCAN single points that test a closed shell against spin-polarised states, in our DFT code (325 atoms): 432 s on 16 vCPUs (AMD EPYC).", "r²SCAN and HSE06 single points that test a closed shell against spin-polarised states, in our DFT code, 2 runs (97 atoms): 353 to 372 s each on 16 vCPUs (AMD EPYC)."]}